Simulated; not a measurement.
{"formula": "Rb3KTl4Cl8", "space_group": "R-3m", "property": "Bader charges", "method": {"name": "r²SCAN+rVV10, with Bader's analysis of the density", "program": "our DFT code", "known_error": "In our tests on over 100 crystals, our DFT code's and VASP's mean charges of an element differed by 0.01 e in the median, and by about 0.3 e at most, in perchlorates, where our DFT code's match a calculation with all the electrons."}, "notes": ["A Bader charge is not an oxidation state: in a salt it's usually smaller, and in an alloy it also counts how the atoms share the space.", "Our own script averages the atoms' charges, and gives any maximum of the density on a bond between two like atoms of a non-metal or metalloid to those atoms.", "The values leave out spin–orbit coupling.", "The remaining notes are on the crystal's structure and ground state.", "Without spin–orbit coupling, the gap in r²SCAN+rVV10 of a halide of Tl or Pb is typically about 10% too narrow.", "With spin–orbit coupling a gap in r²SCAN+rVV10 is usually too narrow, so it needn't be nearer the real one than the gap without."], "structure": {"cell": {"a": 9.075, "c": 22.265}, "sites": [["Rb", "9d", 0.5, 0, 0.5], ["K", "3b", 0, 0, 0.5], ["Tl", "3a", 0, 0, 0], ["Tl", "9e", 0.5, 0, 0], ["Cl", "6c", 0, 0, 0.2513], ["Cl", "18h", 0.1637, 0.8363, 0.5831]], "relaxed_in": "r²SCAN+rVV10", "starting_structure": "a calculated one from the Alexandria database"}, "values": {"mean_charges_e": {"Rb": 0.85, "K": 0.86, "Tl": 0.73, "Cl": -0.79}, "mean_basin_volumes_Å3": {"Rb": 27.9, "K": 22.1, "Tl": 33.1, "Cl": 36.1}}, "ground_state": {"method": "r²SCAN+rVV10", "program": "our DFT code", "energy_above_hull_meV_per_atom": 26, "magnetic_order": "none"}, "run_times": {"this_property": ["Our DFT code, r²SCAN+rVV10 single point with Bader charges (16 atoms, 4×4×4 k-mesh): 74 s on 4 vCPUs (Intel Xeon)."]}}